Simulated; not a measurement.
{"film": "amorphous In–Ga–Zn oxide (In:Ga:Zn = 2:1:3)", "defect": "an oxygen vacancy", "series": "Oxygen vacancies in amorphous In–Ga–Zn oxide (In:Ga:Zn = 2:1:3), from site to site", "method": "Plane-wave PAW DFT in our DFT code, at the one k-point (¼, ¼, ¼) and at the film's own fixed lattice. r²SCAN found the structures, with the middle of a smooth cutoff at 330 eV in the searches and then at 540 eV. HSE06, DD-PBE0 and HISS are single points at those structures, at 510 eV. DD-PBE0 has 1/ε∞ = 0.26 of exact exchange, by the film's calculated ε∞, and HISS is a double range-separated hybrid. An even number of electrons was relaxed without spin, and then tested for a lower magnetic state in r²SCAN, but in the hybrids only at saddles with a narrow gap. \"HSE06, relaxed\" is no single point, but has each structure converged again in HSE06. At each charge DFT relaxed starting structures about the site, and for a full shell that stayed there a learned potential proposed more. The lowest form at the site was taken, which needn't be the lowest in the cell. Where hops were searched, it then settled, step by step, into any lower minimum that it reaches with its electrons kept, either over less than 0.2 eV or, if that minimum is no hop away, by a way no higher than its lowest hop. Values are for the settled form unless they say otherwise. A vacancy lies at that O site of the perfect film which is left over when all O are matched to those by the least movement, so it can move while trapped electrons stay on some of the same metals. An ionised one often settles at another site, and its main level then includes that move. Annealing, which wasn't done, would let an ionised one find lower sites and the glass close up further about it, and so raise its levels. A formation energy has the Fermi level at the conduction edge, counts O from ½O₂ and H from ½H₂ at rest, and has Kumagai and Oba's correction for a charge's images. A level (q/q′) is the Fermi level at which those charges tie. Levels are counted from the same method's conduction edge in the perfect cell, with its atoms at rest, so a negative one is in the gap and a positive one in the band. That edge is at Γ, from a 2×2×2 mesh. Electrons that spread over more than a quarter of the atoms are the band's, and give no value. Atoms' shares and charges, lengths and harmonic wavenumbers are r²SCAN's. A free energy adds the ideal gas and three modes for each atom that comes or goes, and no other change in the film's vibrations or edges. To see whether the glass itself had relaxed, each full shell's form was undone, with any missing O put back in the best of up to 25 holes. A form one hop away wasn't, and may include such a gain. It's the end of one of the lowest few hops, and others may end lower. In, Ga and Zn count as bonded to O within 2.65, 2.35 and 2.5 Å, and to H within 2.45, 2.2 and 2.25. A bond to O is broken or made if it passes that by 0.15 Å on both sides. Coordinates are in Å from the O, the vacant site, the H or the middle of two H.", "film's_making": "The film is modelled by 7 cubic, periodic and stoichiometric cells of 162 atoms, with no surface and no hydrogen of their own. A learned potential cooled each from a melt, at 10 K/ps from 1,900 to 700 K, at no pressure. 3 more of this film's cells were dropped for beginning to crystallise. r²SCAN relaxed the cells to zero pressure, though a cube keeps a shear stress of about 1 GPa, and aged them: it put a vacancy (neutral, and +2) or a proton at each O, or a hydride beside each metal atom, relaxed, undid that and relaxed again, and kept any form that was over 0.04 eV lower with no O–O or metal–metal bond. A wider search can still find lower ones. A sputtered or ALD film isn't made so, and its structure may differ.", "known_errors": "At 34 sites r²SCAN's search was repeated with twice the effort and another seed. Of their 60 forms, 49 kept their energy within 0.05 eV. Seven came out lower, by up to 0.4 eV (about 30% of r²SCAN's gap), and four higher, by up to 0.75. Forms in five compositions were relaxed again in cells eight times as large, in r²SCAN at the lower cutoff and with no new search. Some bare vacancies then gave their electrons to the band, and fell by 0.4 to 1.5 eV (30% of r²SCAN's gap or more), so the small cell can hold forms that a film wouldn't. They were all three neutral ones whose filled level lay within 0.3 eV of the conduction edge, three of 13 from there to 0.7, and seven of nine at +1 within 0.6, but none of 13 deeper forms. With electrons kept at the defect, 39 levels moved by 0.05 eV (root mean square; 4% of that gap), and 81 formation energies by 0.06, but 20 others, in which more than five atoms move over 0.5 Å, by 0.18 (15%). At the same structures, 16 r²SCAN levels differed in VASP by 0.04 eV, and 40 formation energies by 0.07 (root mean squares; 3 and 5% of the gap). From each method's conduction edge, 29 levels lay on average 0.57 eV higher in r²SCAN than in the RPA with G₀W₀'s edge, and 0.40 higher in HSE06 (19 and 14% of G₀W₀'s gap). DD-PBE0's and HISS's differed from the RPA's by 2 and 5% of it (root mean squares), though their gaps are 17% wider. Where the ionised vacancy barely stays at its site, how far it settles depends on the search. ", "lab_check": "We found no measured thermodynamic level or formation energy of this defect in an amorphous film, so those and their trends with composition are unchecked. In crystalline ZnO, each method makes the vacancy deep, with no stable +1 charge, as is observed. Its filled level's depth there was 32% (1.0 eV) less than its absorption peak's energy in HSE06, which misses our bar of 0.8 eV, and 9 to 11% less in DD-PBE0 and HISS. With no bar set, 53 neutral vacancies' filled levels in amorphous InGaZnO₄ were compared with the mean optical depths of states in two sorts of transistor, which were put down to vacancies only by comparison with DFT. On average HSE06's were 17 and 31% too shallow, DD-PBE0's 36 and 13% too deep, and HISS's within 15%. HSE06's gap of amorphous InGaZnO₄ is 21% under measured ones, and DD-PBE0's and HISS's are 8 to 9% over.", "cell": {"atoms": "In24 Ga12 Zn36 O90", "side_Å": 12.76, "film's_density_g/cm³": 6.06}, "site": "cell 7, site 72 (InGaZn), an O that was chosen at random, apart from its cell's others", "that_O_in_the_perfect_film": {"its_metals_(and_how_many_O_each_has)": "Ga at 1.84 Å (4 O), Zn at 2.00 Å (4 O), In at 2.18 Å (6 O)", "Bader_charge_e": -1.3, "electron's_potential_energy_over_the_mean_at_O_eV": -0.04, "atoms_within_3.5_Å_xyz": "O 0.00 0.00 0.00; Ga 0.17 0.77 -1.66; Zn 1.49 -1.19 0.59; In -0.33 0.45 2.11; In -2.48 -1.24 -0.07; O -0.08 -0.77 -2.75; O -1.86 -1.08 1.95; O -1.07 2.47 1.19; O 0.89 -2.83 -0.18; O -2.82 0.85 -0.48; O 1.20 -1.14 2.56; O 1.52 1.71 2.06; O 1.80 1.04 -2.47; Zn 1.03 -2.31 -2.02; O -0.91 2.10 -2.29; Zn -1.86 2.68 -0.69; O 3.29 -0.55 0.24; Ga 0.68 3.12 1.12"}, "cell's_gap_eV": {"r²SCAN": 1.11, "HSE06": 2.24, "DD-PBE0": 3.03, "HISS": 3.15, "HSE06, relaxed": 2.29}, "calculated_static_permittivity_in_the_correction": 14.4, "charges": [{"charge": "+2", "starting_structures": "22, of which 22 went to another place or bonding", "has_settled_at_another_O_site": {"its_metals_(and_how_many_O_each_has)": "Ga at 1.84 Å (4 O), Zn at 2.00 Å (5 O), Zn at 2.05 Å (4 O), Ga at 2.14 Å (5 O)", "Bader_charge_e": -1.31, "electron's_potential_energy_over_the_mean_at_O_eV": 0.44}, "from_the_chosen_site_Å": 3.23, "film's_change": {"furthest_move": "O by 3.39 Å", "move_over_0.5_Å": "13 O and 8 Zn", "bonds_broken": "1 In–O, 1 Ga–O and 11 Zn–O", "bonds_made": "5 In–O, 2 Ga–O and 8 Zn–O"}, "atoms_within_3.5_Å_xyz": "Ga -1.66 -0.02 1.01; O -1.41 -1.42 -0.31; O 1.31 -1.67 -0.69; O -0.51 1.25 1.80; Zn 0.83 2.15 0.67; Ga -0.12 -1.59 -1.85; Zn 2.16 -1.02 0.86; O 0.67 2.35 -1.21; O 2.20 0.97 1.42; O -2.80 1.14 0.17; O -1.50 -0.42 -2.72; O -1.98 -1.15 2.46; O 1.62 -1.49 2.72", "formation_energy_eV": {"r²SCAN": 1.76, "HSE06": 2.0, "DD-PBE0": 2.71, "HISS": 3.1, "HSE06, relaxed": 2.08}, "of_which_the_images'_correction_in_r²SCAN_eV": 0.34, "formation_energy_at_the_chosen_site,_before_it_settles_eV": {"r²SCAN": 3.74, "HSE06": 4.01, "DD-PBE0": 4.74, "HISS": 5.26, "HSE06, relaxed": 4.06}}, {"charge": "+1", "starting_structures": "3, of which 2 gave electrons to the conduction band", "trapped_electrons": {"of_the_highest_filled_level": "Ga with 3 O has 29% (and gains 0.51 e), Zn with 3 O has 8% (and gains 0.11 e)", "closest_of_those_metals": "Ga–Zn at 3.58 Å, against 3.26 in the perfect film"}, "film's_change": {"furthest_move": "Ga by 0.26 Å"}, "trapped_electrons'_Kohn–Sham_level_eV": {"r²SCAN": -0.63, "HSE06": -1.17, "DD-PBE0": -1.9, "HISS": -1.72, "HSE06, relaxed": -1.21}, "formation_energy_eV": {"r²SCAN": 4.41, "HSE06": 4.48, "DD-PBE0": 4.86, "HISS": 5.31, "HSE06, relaxed": 4.51}, "of_which_the_images'_correction_in_r²SCAN_eV": 0.12}, {"charge": "0", "starting_structures": "34, of which 9 gave electrons to the conduction band", "trapped_electrons": {"of_the_highest_filled_level": "Ga with 3 O has 20% (and gains 0.73 e), Zn with 3 O has 14% (and gains 0.37 e)", "closest_of_those_metals": "Ga–Zn at 2.69 Å, against 3.26 in the perfect film"}, "film's_change": {"furthest_move": "Zn by 0.34 Å"}, "atoms_within_3.5_Å_xyz": "Ga 0.30 0.65 -1.49; Zn 1.34 -0.90 0.44; In -0.33 0.45 2.17; O -0.06 -0.80 -2.71; O -1.85 -1.05 1.88; O 0.88 -2.71 -0.15; O -1.04 2.41 1.20; In -2.66 -1.30 -0.08; O -2.82 0.81 -0.45; O 1.21 -1.09 2.49; O -0.81 1.96 -2.23; O 1.53 1.72 2.08; Zn -1.77 2.64 -0.71; Zn 1.07 -2.33 -2.03; O 1.83 1.02 -2.54; O 3.26 -0.53 0.23; Ga 0.71 3.11 1.12", "trapped_electrons'_Kohn–Sham_level_eV": {"r²SCAN": -0.82, "HSE06": -1.45, "DD-PBE0": -2.18, "HISS": -1.99, "HSE06, relaxed": -1.45}, "formation_energy_eV": {"r²SCAN": 4.04, "HSE06": 3.85, "DD-PBE0": 3.88, "HISS": 4.31, "HSE06, relaxed": 3.85}, "a_lower_form_one_hop_away": {"hop": "the vacancy moves", "barrier_in_r²SCAN_eV": 2.17, "formation_energy_eV": {"r²SCAN": 3.76, "HSE06": 3.6, "DD-PBE0": 3.65, "HISS": 4.11, "HSE06, relaxed": 3.59}}}], "level_(+2/0)_from_the_conduction_edge_eV": {"r²SCAN": 1.14, "HSE06": 0.93, "DD-PBE0": 0.59, "HISS": 0.61, "HSE06, relaxed": 0.89}, "that_level_with_the_lower_forms_one_hop_away_eV": {"r²SCAN": 1.0, "HSE06": 0.8, "DD-PBE0": 0.47, "HISS": 0.51, "HSE06, relaxed": 0.76}, "stable_charge_at_the_conduction_edge,_before_any_hop": {"r²SCAN": "+2", "HSE06": "+2", "DD-PBE0": "+2", "HISS": "+2", "HSE06, relaxed": "+2"}, "those_methods_agree_on_it": true, "levels_with_every_charge_at_the_chosen_site_eV": {"(+2/0)": {"r²SCAN": 0.15, "HSE06": -0.08, "DD-PBE0": -0.43, "HISS": -0.47, "HSE06, relaxed": -0.11}, "(+2/+1)": {"r²SCAN": 0.67, "HSE06": 0.47, "DD-PBE0": 0.12, "HISS": 0.05, "HSE06, relaxed": 0.45}, "(+1/0)": {"r²SCAN": -0.37, "HSE06": -0.63, "DD-PBE0": -0.98, "HISS": -1.0, "HSE06, relaxed": -0.66}}, "correlation_energy_U_there,_the_second_electron's_level_less_the_first's_eV": {"r²SCAN": -1.05, "HSE06": -1.1, "DD-PBE0": -1.1, "HISS": -1.05, "HSE06, relaxed": -1.11}, "notes": ["At charge +2, the film doesn't go back once the defect is undone, but in r²SCAN stays 0.45 eV over where it began."], "note_on_the_runs": "A run of rough relaxations has up to four, with the time of all and the steps of the longest.", "run_times": ["rough r²SCAN relaxations of a search, in our DFT code, 41 runs (161 to 162 atoms): 75 to 3,155 s each on 4 vCPUs (AMD EPYC, Intel Xeon).", "relaxations with a learned potential, and not DFT (161 atoms): 5 s on one shared H100.", "r²SCAN relaxation and single point, in our DFT code, 5 runs (161 to 162 atoms): 182 to 1,315 s each on 8 vCPUs (AMD EPYC, Intel Xeon).", "single points in HSE06, DD-PBE0, HISS, with the search for lower states, in our DFT code, 5 runs (161 to 162 atoms): 40 to 120 s each on one H100.", "HSE06 relaxation and single point, in our DFT code, 4 runs (161 atoms): 22 to 49 s each on one H100.", "the molecule O₂ in each method, in our DFT code (2 atoms): 46 s on one H200.", "r²SCAN force constants by finite differences, in our DFT code (162 atoms): 212 s on 8 vCPUs (Intel Xeon).", "rough r²SCAN relaxations of a search, in our DFT code (162 atoms): 7 s on one H200.", "r²SCAN relaxation and single point, in our DFT code (162 atoms): 12 s on one H200.", "HSE06 relaxation and single point, in our DFT code (162 atoms): 19 s on one H200.", "single points in r²SCAN, HSE06, DD-PBE0, HISS, with the search for lower states, in our DFT code (162 atoms): 110 s on one H200.", "single points in HSE06, with the search for lower states, in our DFT code (162 atoms): 32 s on one H200."]}